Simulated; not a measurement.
{"formula": "CaPd5Si2", "space_group": "Immm", "property": "optical response and colour of a metal", "method": {"name": "r²SCAN", "program": "dft", "known_error": "In our tests on 21 metals, its reflectance near 633 nm missed the measured one by 4 percentage points in the median, but by 19 to 28 in copper, TiN and AuAl₂, and in an earlier test by 38 in VN."}, "notes": ["The spectrum is that of independent particles, without local fields or spin–orbit coupling. The free electrons' damping isn't calculated, but taken as 0.1 eV. The transitions between bands are smeared by 0.1 eV, and their lifetimes, which would smooth peaks and dips, are left out.", "A reflectance is a flat surface's at normal incidence, and the colour is that of its mirror reflection in daylight. They and ε are means over polarisations. The film is free-standing and has that mean ε, and the sunlight is AM1.5G. The sphere is far smaller than the wavelength, and a value for a range is a mean over photon energy.", "The lowest plasmon is taken as the first energy at which ε₁ rises through zero with an ε₂ under 2, or under 5 if that zero is sharp. The strongest peak of energy loss can lie far higher. Over 8 eV ε₁ often grazes zero, so the plasmon can be many eV wide, and another zero could have counted. Its energy hasn't been tested against measurement."], "values": {"unscreened_plasma_energy_of_free_electrons_eV": 4.4, "least_unscreened_plasma_energy_over_polarisations_eV": 3.32, "polarisation_of_plasmon_and_onset": "along b", "lowest_plasmon_eV": 14.34, "interband_onset_eV": null, "reflectance_percent": {"450 nm": 54, "550 nm": 57, "633 nm": 59, "650 nm": 60}, "permittivity_at_633_nm": {"ε1": -5.7, "ε2": 17}, "interband_ε2": {"0.5 eV": 46, "0.75 eV": 46, "1 eV": 37, "1.25 eV": 28, "1.5 eV": 26, "2 eV": 16, "3 eV": 9.0, "5 eV": 4.9}, "plasmonic_quality_−ε1/ε2_at_633_nm": 0.34, "colour_CIELAB": {"L*": 80, "a*": 0, "b*": 2, "C*": 3}, "sunlight_absorbed_by_an_opaque_piece_percent": 38, "daylight_through_a_10_nm_film_percent": 27, "width_of_hyperbolic_range_eV": 0.0, "absorption_of_a_small_sphere_in_water_um2_per_um3": {"400 to 700 nm": 21, "700 to 1350 nm": 5.0}, "mean_interband_ε2_from_800_to_2500_nm": 37}, "structure": {"cell": {"a": 3.852, "b": 6.939, "c": 9.936}, "sites": [["Ca", "2a", 0, 0, 0], ["Pd", "2d", 0.5, 0, 0.5], ["Pd", "8l", 0, 0.199, 0.3481], ["Si", "4j", 0.5, 0, 0.2613]], "relaxed_in": "r²SCAN", "starting_structure": "a calculated one from the Alexandria database"}, "ground_state": {"method": "r²SCAN", "program": "dft", "energy_above_hull_meV_per_atom": 28, "magnetic_order": "none"}, "notes_on_the_results": {"notes": ["The free electrons' plasma energy is 4.40 eV (3.3 along a, 6.0 along b and 3.4 along c). The plasmon is given for light polarised along b, where the crystal conducts best. That polarisation's ε₁ first rises through zero at 5.41 eV, but with an ε₂ of 3.9 that is too damped to count as a plasmon. With such a loss a zero counts only if its width is under a fifth of its energy, and this one's width is 1.95 eV. The lowest zero that is sharp, or has little loss, is the plasmon at 14.34 eV.", "For light polarised along b, the ε₂ of the transitions between bands is already over 1 at 0.3 eV, the lowest energy that is looked at, so no onset is given. A clear window, in which it stays under 1 just above the plasmon, is looked for only where the plasmon lies under 5 eV.", "At 633 nm, depending on the polarisation, it reflects 57% along a, 60% along b and 59% along c, a contrast of 2 points by the unrounded values.", "The absorption of a small sphere of it in water has no strong, clear peak between 0.5 and 5 eV, but rises to 82 μm² per μm³ by 5 eV. The sphere's plasmon needs ε₁ near −3.5 and a small ε₂.", "From 5.30 eV to 6.23 eV, ε₁ is negative for one polarisation and positive for another, and that is the widest of several such stretches. But to count as hyperbolic it has to be larger in size than ε₂ in both, and no such range is 0.05 eV wide. Within that stretch it comes nearest at 5.80 eV, where ε is −0.39 + 4.5i along a, 0.18 + 4.3i along b and 0.38 + 4.1i along c."]}, "run_times": {"this_property": ["r²SCAN single point with independent-particle optics (8 atoms, 540 k-points, 70 empty bands, k·p interpolation between the k-points): 36 min on 4 vCPUs (AMD EPYC)."]}}